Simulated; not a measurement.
{"formula": "V6RhSi", "space_group": "Pm-3", "property": "orbital make-up of the electronic states", "method": {"name": "r²SCAN, with Löwdin's projections of the states", "program": "our DFT code", "known_error": "In our tests on 61 crystals, our DFT code and VASP agreed within 0.05 eV on a centre and 1 point on a share nine times in ten, but another choice of orbitals often changes a share by 10 to 60% of itself, and typically moves a centre by 0.1 eV, or by 0.3 for an early metal's d and 0.7 for a metal's p."}, "notes": ["Our DFT code projects the states on free atoms' orbitals, made orthogonal by Löwdin's method, and our own script averages over energy, so counts and shares are approximate.", "A shell's centre is the mean energy of the middle 80% of its filled states, over all its element's atoms, and its marks are the means around their 10% and 90% points. Its count includes its share of the bonds, so a formally empty shell has one too.", "Energies are from the Fermi level, and states are counted down to −12 eV, or −17 for V 3d and Si 3p. A shell may have gaps between its marks, so its centre is a mean and needn't be a level. Weight in a distant band can pull a mark far out, and the centre too.", "Densities of states are of both spins, and are converged to about 5%, except beside narrow peaks and in dips. Those at the Fermi level are averaged over about 0.1 eV, so beside a steep edge they take in its tail.", "The rest of the states lies in shells that aren't named, such as most elements' outer s, or in no orbital, as between the atoms. Most metals' empty p shells aren't projected on, so their neighbours' counts and shares take in part of that weight."], "structure": {"cell": {"a": 4.713}, "sites": [["V", "6f", 0.2517, 0, 0.5], ["Rh", "1a", 0, 0, 0], ["Si", "1b", 0.5, 0.5, 0.5]], "relaxed_in": "r²SCAN", "starting_structure": "a calculated one, made by putting other elements into a structure from the Materials Project or the Crystallography Open Database and relaxing it with the learned potential PET-OMat"}, "values": {"filled_shells": {"V 3d": {"electrons_per_atom": 4.0, "centre_eV": -1.83, "lower_mark_eV": -4.2, "upper_mark_eV": -0.5}, "Rh 4d": {"electrons_per_atom": 8.1, "centre_eV": -3.86, "lower_mark_eV": -4.7, "upper_mark_eV": -2.0}, "Si 3p": {"electrons_per_atom": 3.2, "centre_eV": -3.96, "lower_mark_eV": -5.6, "upper_mark_eV": -2.0}}, "states_at_the_fermi_level_per_eV_per_atom": 1.14, "mean_states_per_eV_per_atom_in_ranges_from_the_fermi_level": {"−1.5 to 0 eV": 1.1, "−0.3 to 0 eV": 0.86, "0 to 0.3 eV": 1.42, "0 to 1.5 eV": 0.9}, "shares_at_the_fermi_level_percent": {"V 3d": 81, "Rh 4d": 5, "Si 3p": 2, "the rest": 12}, "states_at_the_fermi_level_per_eV_per_atom_of_its_element": {"V 3d": 1.24, "Rh 4d": 0.43, "Si 3p": 0.2}}, "ground_state": {"method": "r²SCAN", "program": "our DFT code", "energy_above_hull_meV_per_atom": 23, "magnetic_order": "none"}, "notes_on_the_results": {"notes": ["Within 1.5 eV of the Fermi level the density of states, per eV and atom and averaged over about 0.1 eV, is highest (2.03) at −1.15 eV. It stays above half of that from −1.93 to −0.78 eV, which reaches beyond those 1.5 eV. Within 1.5 eV of the Fermi level it is lowest (0.49) at +0.60 eV."]}, "run_times": {"this_property": ["Our DFT code, r²SCAN single point with density of states (8 atoms, 8×8×8 k-mesh, 14×14×14 k-mesh for the density of states): 24 s on 4 vCPUs (AMD EPYC)."]}}